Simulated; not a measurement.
{"formula": "Ca8Bi3Sb3", "space_group": "C2", "property": "lattice thermal conductivity", "of": {"temperature_K": 600}, "method": {"name": "the phonons' Boltzmann equation with three-phonon, four-phonon and isotope scattering but none by electrons, and wave-like tunnelling between branches, on forces from r²SCAN+rVV10", "program": "The DFT code, phono3py 4.13 and FourPhonon 1.3, with our own scripts for the force constants", "known_error": "In our test on six metals, against the lattice's part in published calculations that have the electrons' scattering, three came within 15% and three were about 2 to 4 times too high, and four carbides and nitrides that we checked for their high values were 4 to 9 times too high."}, "notes": ["Bi and Sb are ordered here on sites with like surroundings, over which a real sample may mix them at random. The conductivity is the ordered model's. Scattering by disorder is left out, so the disordered alloy's may be several times lower, above all where it mixes unlike masses.", "The conductivity is a mean over directions, for the perfect lattice as it is at 0 K, whether or not that survives to this temperature.", "The force constants were fitted to the forces in 142 randomly displaced supercells, without the long-range forces of Born charges, which need a gap.", "The strongest bonds set the cubic forces' share, which says little of a loosely held atom.", "The carriers' medians are weighted by the heat that each mode carries, and that of the free path needn't be the product of the other two. These medians follow whichever modes still carry the heat, so more scattering can raise them.", "Branches are counted from the lowest at each wavevector.", "The phonons' mesh has 490 wavevectors, and a listed mode's share of the heat is that of all its equivalent wavevectors together. The modes nearest Γ also stand for the longer waves that the mesh misses, so their shares, and those of the lowest frequencies, depend on the mesh.", "Tunnelling between branches is in the conductivity, and is left out of the shares of the heat and of the medians.", "An element's sites are numbered in the order in which the structure lists them.", "The heat capacity and the diffusivity too are the vibrations' alone.", "The supercells' electrons are smeared by 0.2 eV, which weakens any anomaly that comes from the Fermi surface.", "Wavevectors q are in the reciprocal axes of the conventional cell.", "The vibrations are calculated without spin–orbit coupling, which can shift them with such heavy atoms."], "caution": "Some of these results are doubtful; see the notes after them.", "values": {"conductivity_W_per_m_K": 0.57, "conductivity_by_axis_W_per_m_K": {"a": 0.58, "b": 0.56, "c": 0.56}, "isotopically_pure_conductivity_W_per_m_K": 0.57, "conductivity_in_100_nm_grains_W_per_m_K": 0.51, "conductivity_by_axis_within_one_100_nm_grain_W_per_m_K": {"a": 0.52, "b": 0.51, "c": 0.51}, "frequency_below_which_heat_is_carried_in_100_nm_grains_cm-1": {"50%": 32, "90%": 76}, "percent_of_heat_by_the_lowest_three_branches_in_100_nm_grains": 79, "lattice_thermal_diffusivity_mm2_per_s": 0.42, "isochoric_heat_capacity_MJ_per_m3_K": 1.34, "heat_carriers": {"median_free_path_nm": 10, "median_speed_km_per_s": 1.8, "median_lifetime_ps": 4.5, "percent_of_heat_capacity_that_carries_half_the_heat": 0.76}, "frequency_below_which_heat_is_carried_cm-1": {"50%": 30, "90%": 71}, "percent_of_heat_by_frequency_cm-1": {"0 to 20": 22, "20 to 40": 48, "40 to 60": 17, "60 to 80": 5, "80 to 100": 2, "100 to 120": 0, "120 to 140": 1, "140 to 160": 3, "over 160": 2}, "percent_of_heat_by_branch": {"1": 26, "2": 26, "3": 29, "4": 2, "5": 1, "6": 1, "7 to 42": 14}, "modes_that_carry_the_most_heat": [{"branch": 3, "at": "q = (0, 1/7, 1/7)", "equivalent_wavevectors": 4, "frequency_cm-1": 29, "speed_km_per_s": 3.2, "lifetime_ps": 10, "percent_of_heat": 3.2}, {"branch": 3, "at": "q = (1/5, 1/7, −1/7)", "equivalent_wavevectors": 4, "frequency_cm-1": 26, "speed_km_per_s": 3.3, "lifetime_ps": 10, "percent_of_heat": 3.2}, {"branch": 3, "at": "q = (1/5, 1/7, 0)", "equivalent_wavevectors": 4, "frequency_cm-1": 30, "speed_km_per_s": 3.2, "lifetime_ps": 7.1, "percent_of_heat": 2.4}, {"branch": 3, "at": "q = (0, 0, 1/7)", "equivalent_wavevectors": 2, "frequency_cm-1": 24, "speed_km_per_s": 3.3, "lifetime_ps": 9.8, "percent_of_heat": 2.2}, {"branch": 3, "at": "q = (0, 1/7, 0)", "equivalent_wavevectors": 2, "frequency_cm-1": 20, "speed_km_per_s": 3.8, "lifetime_ps": 9.7, "percent_of_heat": 2.1}, {"branch": 3, "at": "q = (1/5, 0, −1/7)", "equivalent_wavevectors": 2, "frequency_cm-1": 21, "speed_km_per_s": 3.7, "lifetime_ps": 9.4, "percent_of_heat": 2.1}, {"branch": 3, "at": "q = (1/5, 0, 0)", "equivalent_wavevectors": 2, "frequency_cm-1": 26, "speed_km_per_s": 3.6, "lifetime_ps": 6.7, "percent_of_heat": 1.8}, {"branch": 1, "at": "q = (1/5, 1/7, −1/7)", "equivalent_wavevectors": 4, "frequency_cm-1": 14, "speed_km_per_s": 2.1, "lifetime_ps": 13, "percent_of_heat": 1.7}], "heat_capacity_weighted_anharmonic_linewidth_percent_of_frequency": 6.0, "cubic_forces_at_classical_thermal_displacements_percent_of_harmonic": 30, "four_phonon_percent_of_heat_carrying_phonons_scattering": 10, "tunnelling_percent_of_conductivity": 29}, "structure": {"cell": {"a": 13.419, "b": 9.494, "c": 9.485, "beta": 134.61}, "sites": [["Ca", "4c", 0.0762, 0, 0.2574], ["Ca", "4c", 0.0777, 0.6471, 0.4029], ["Ca", "4c", 0.1699, 0.2442, 0.7416], ["Ca", "4c", 0.177, 0.3925, 0.1054], ["Bi", "2a", 0, 0.7001, 0], ["Bi", "4c", 0.249, 0.5681, 0.8769], ["Sb", "2b", 0, 0.9428, 0.5], ["Sb", "4c", 0.1241, 0.3235, 0.3746]], "relaxed_in": "r²SCAN+rVV10", "starting_structure": "a guess, made by putting other elements into another crystal's structure, and relaxing or resizing it with learned potentials"}, "ground_state": {"method": "r²SCAN+rVV10", "program": "dft", "energy_above_hull_meV_per_atom": 15, "magnetic_order": "none"}, "notes_on_the_results": {"notes": ["In r²SCAN+rVV10 the crystal has no gap, or one of under 0.1 eV. Heat that electrons carry, which is most of a good metal's, is left out, and so is their scattering of phonons. In our test, InAs, InSb and black phosphorus, whose calculated gaps are under 0.1 eV, came within 13% of their measured conductivities. Cu, TiC and θ-TaN came within 15% of the lattice's part in published calculations that have that scattering, but W was 4 times as high. Al was about 2 to 3.5 times as high as published even without it. TiN, HfN, TaC and NbC, which were checked for their high values, were 4 to 9 times as high as published lattice parts.", "The conductivity would be 9% higher without four-phonon scattering, and unchanged in the relaxation-time approximation.", "Our own correction for the longest sound waves, which phono3py's mesh samples poorly, gives 10% of the conductivity.", "The grains' walls are taken to scatter every phonon. The conductivity in grains includes 0.16 W/(m K) of tunnelling, which was calculated again with the walls' scattering added to the modes' widths. The values by axis within one grain include tunnelling.", "Tunnelling isn't calculated again for the mean values without four-phonon scattering and with one isotope of each element, but is held at 0.16 W/(m K).", "By the fitted force constants, the lowest optical mode at Γ is 57 cm⁻¹, with 82% of its kinetic energy on Bi (54% on Bi1 and 27% on Bi2) and 15% on Ca; and the lowest mode of the waves that double the cell, at q = (1/2, 1/2, 1/2), is 37 cm⁻¹, with 68% of its kinetic energy on Bi (55% on Bi2 and 13% on Bi1), 19% on Ca and 13% on Sb (13% on Sb2). Under 40 cm⁻¹ the fit can be off by tens of cm⁻¹, and can hide a weak instability. A mode can be low because its atoms are heavy, so these shares needn't show which atom is held most loosely.", "At 600 K its phonons are strongly damped. Heat then also shifts their frequencies, which is left out, and can change the value by a third or more.", "A separate calculation of its harmonic spectrum, by frozen waves, found no imaginary mode at its own wavevectors.", "The remaining notes are on the crystal's structure and ground state.", "Spin–orbit coupling takes the ground state's density of states at the Fermi level from 0.66 to 0.43 per eV per atom. So large a change may come from a sharp peak, and is then unreliable."]}, "run_times": {"this_property": ["Drawing of randomly displaced supercells: 2 s on 4 vCPUs (Intel Xeon).", "r²SCAN+rVV10 single point, 146 runs: from 23 s (42 atoms, 12 k-points) to 4.2 min (70 atoms, 30 k-points) on 16 vCPUs (Intel Xeon), summing to 2.5 h.", "phono3py and FourPhonon, phonon Boltzmann transport with three-phonon scattering and randomly sampled four-phonon processes, after a fit of force constants to given forces (14 atoms, 490 three-phonon q-points): 7.5 min on 16 vCPUs (Intel Xeon).", "Together these used 43 vCPU-hours."]}}